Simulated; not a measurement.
{"formula": "ScB2", "space_group": "P6/mmm", "property": "relaxed structure and ground state", "method": {"name": "vdW-DF3-opt2", "program": "VASP 6.6.1", "in_general": "The crystal is relaxed with density functional theory in VASP, a plane-wave PAW code, using vdW-DF3-opt2, a nonlocal van der Waals functional, with spin. DFT starts from a learned potential's guess (PET-MAD or PET-OMat) where that lies near the starting structure, and from the starting structure too where the guess goes far. A few collinear magnetic orders are tried wherever a moment survives, and the relaxation keeps the starting symmetry unless such an order lowers it. All this is at 0 K, for perfectly ordered crystals, without zero-point energy, spin–orbit coupling or a Hubbard U. VASP gives the energies, forces and stresses, and our own optimiser moves the atoms and the cell, with the stress corrected for the finite cutoff."}, "values": {"volume_Å3_per_atom": 9.91, "density_g_per_cm3": 3.72, "formation_energy_eV_per_atom": -0.896, "band_gap_eV": 0.0, "magnetic_order": "none"}, "structure": {"cell": {"a": 3.131, "c": 3.502}, "sites": [["Sc", "1a", 0, 0, 0], ["B", "2d", "1/3", "2/3", 0.5]], "relaxed_in": "vdW-DF3-opt2", "starting_structure": "a measured one from the Crystallography Open Database", "before_relaxation": {"space_group": "P6/mmm", "cell": {"a": 3.15, "c": 3.52}, "sites": [["Sc", "1a", 0, 0, 0], ["B", "2d", "1/3", "2/3", 0.5]]}}, "measured": ["Measured at an unlisted temperature: a = 3.150 Å and c = 3.520 Å (Inorganic Materials (USSR) 3, 1304, 1967; COD 1510831). The relaxed volume is 1.7% smaller."], "notes_on_the_results": {"notes": ["Relaxed ScB₂: space group P6/mmm, 3 atoms in the primitive cell, 9.91 Å³ per atom, 3.72 g/cm³", "Neighbours: Sc has 12 B at 2.52 Å and 8 Sc (6 at 3.13 and 2 at 3.50 Å). B has 3 B at 1.81 Å and 6 Sc at 2.52 Å.", "Formation energy: −0.896 eV per atom, from hcp Sc (space group P6_3/mmc) and α-rhombohedral B (space group R-3m).", "Magnetism: no moments. No lower state came from starting with parallel spins.", "Band gap (vdW-DF3-opt2): none, so it is a metal. The density of states at the Fermi level, averaged over about 0.1 eV, is 0.32 per eV per atom."]}, "run_times": {"this_calculation": ["VASP, vdW-DF3-opt2 single point, 3 runs (3 atoms, light settings): from 17 s (900 k-points) to 23 s (180 k-points, spin-polarised) on 16 vCPUs, summing to 60 s.", "The learned potential PET-OMat, finite-difference Hessian to precondition DFT's relaxation, 2 runs (3 atoms): 9 s each on 4 vCPUs (AMD EPYC).", "VASP, vdW-DF3-opt2 relaxation, 2 runs (3 atoms, 3 steps): 38 s (900 k-points) and 45 s (4,335 k-points) on 16 vCPUs.", "VASP, vdW-DF3-opt2 single point with band energies (3 atoms, 1,859 k-points, bands at 288 k-points): 18 s on 16 vCPUs (AMD EPYC).", "Together these used 44 vCPU-minutes."]}}